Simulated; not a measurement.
{"formula": "SrHfS3", "space_group": "P2_1/m", "property": "relaxed structure and formation energy", "method": {"name": "r²SCAN", "program": "dft", "known_error": "On compounds other than oxides and halides in our tests, it missed measured formation enthalpies by 0.06 eV per atom and volumes by 1.6% on average. Its competing phases and elements may have used any of our builds. Put on one zero, their energies agreed within 0.13 meV per atom in nine of ten, but about one magnetic run in fifty ended in another state."}, "notes": ["A learned potential took the relaxation's first steps, and DFT finished it. No distortion of lower symmetry was looked for, except any that an order of spins or orbitals brings, so the crystal may be unstable against one.", "The values with spin–orbit coupling rest on a further run, with no atom moved. All the others leave it out.", "The hull is built from a list of measured and predicted phases of these elements, in the same method. Most of those were relaxed by a learned potential and then loosely by DFT, which in a few left the potential's cell as it was.", "In our tests the cohesive energies of 22 transition metals missed by 0.4 eV per atom on average, and a compound carries its elements' errors in proportion.", "A label such as S1 counts that element's sites, in the structure's order.", "The gap in r²SCAN is typically 20 to 30% too narrow, by our tests."], "values": {"formation_energy_eV_per_atom": -2.032, "energy_above_hull_meV_per_atom": 65, "cohesive_energy_eV_per_atom": 5.44, "band_gap_eV": 1.33, "gap_is_direct": false, "least_direct_gap_eV": 1.52, "density_g_per_cm3": 5.02, "volume_Å3_per_atom": 23.98, "magnetic_order": "none", "formation_energy_with_spin_orbit_eV_per_atom": -2.03, "band_gap_with_spin_orbit_eV": 1.33, "least_direct_gap_with_spin_orbit_eV": 1.52, "dimensions_of_bonding": 3, "is_polar": false, "nearest_neighbours_Å": {"Hf–S": 2.35, "Sr–S": 2.91}, "neighbours": {"Sr": "8 S at 2.91 to 3.34 Å", "Hf": "6 S at 2.35 to 2.73 Å [HfS₆ octahedron, uneven bonds, angles 83 to 100°]", "S1": "2 Hf at 2.56 Å (96° apart) and 3 Sr (2 at 3.10 and 1 at 3.14 Å)", "S2": "3 Hf (2 at 2.62 and 1 at 2.73 Å) and 2 Sr at 3.17 Å", "S3": "1 Hf at 2.35 Å and 3 Sr (2 at 2.91 and 1 at 3.34 Å)"}, "shortest_distances_of_other_pairs_Å": {"Sr–Hf": 3.73, "Sr–Sr": 3.81, "Hf–Hf": 3.81}, "lowest_mixture_of_other_formulas": [{"formula": "Sr2Hf3S8", "space_group": "C2/m", "share_of_atoms": 0.867, "formation_energy_eV_per_atom": -2.017, "structure_is_from": "Alexandria"}, {"formula": "SrS", "space_group": "Fm-3m", "share_of_atoms": 0.133, "formation_energy_eV_per_atom": -2.464, "structure_is_from": "the Materials Project"}], "energy_above_that_mixture_meV_per_atom": 45}, "structure": {"cell": {"a": 7.762, "b": 3.812, "c": 8.19, "beta": 98.39}, "sites": [["Sr", "2e", 0.1483, 0.25, 0.2807], ["Hf", "2e", 0.6655, 0.25, 0.1682], ["S", "2e", 0.1346, 0.25, 0.896], ["S", "2e", 0.5661, 0.25, 0.8343], ["S", "2e", 0.7822, 0.25, 0.4492]], "relaxed_in": "r²SCAN", "before_relaxation": {"source": "a calculated one from the Alexandria database", "space_group": "P2_1/m", "cell": {"a": 7.794, "b": 3.823, "c": 8.212, "beta": 98.39}, "sites": [["Sr", "2e", 0.1468, 0.25, 0.2819], ["Hf", "2e", 0.665, 0.25, 0.1671], ["S", "2e", 0.1353, 0.25, 0.8972], ["S", "2e", 0.5659, 0.25, 0.8339], ["S", "2e", 0.7828, 0.25, 0.4483]]}}, "notes_on_the_results": {"notes": ["Through its 8 S, Sr shares faces with 2 Sr and 1 Hf, edges with 4 Sr and 3 Hf, and corners with 6 Hf. Through its 6 S, Hf shares a face with 1 Sr, edges with 3 Sr and 4 Hf, and corners with 6 Sr.", "The formation energy is relative to fcc Sr (ferromagnetic in r²SCAN, unlike the real metal; the moments lower that metal by about 8 meV per Sr atom), hcp Hf and orthorhombic S₈.", "The crystal lies 65 meV per atom above another structure of this formula, one from OQMD in space group Pnma. That structure has a formation energy of −2.097 eV per atom and 22.8 Å³ per atom, and is listed with 20 atoms in its primitive cell. On its own mesh of k-points, that structure's gap is 1.0 eV in r²SCAN.", "No moments survive from a start with parallel spins.", "The band gap is indirect, from a point near k = (0.42, 0, 0.16) to the zone-boundary point k = (0, 0, 0.5). The least direct gap lies at a point near k = (0.18, 0, 0.27). Here k is in the reciprocal axes of the conventional cell."]}, "run_times": {"relaxation_and_ground_state": ["The learned potential PET-MAD, first guess at the structure, which DFT may not use (10 atoms): 11 s on 4 vCPUs (Intel Xeon).", "r²SCAN single point, 3 runs (10 atoms): from 9 s (150 k-points) to 23 s (36 k-points, spin-polarised) on 4 vCPUs (AMD EPYC), summing to 45 s.", "r²SCAN relaxation (10 atoms, 36 k-points, 6 steps): 17 s on 4 vCPUs (Intel Xeon).", "r²SCAN single point with band energies (10 atoms, 36 k-points, bands at 101 k-points): 10 s on 16 vCPUs (Intel Xeon).", "r²SCAN single point with band energies (10 atoms, 36 k-points, bands at 40 k-points): 8 s on 4 vCPUs (AMD EPYC).", "r²SCAN+SOC single point with band energies (10 atoms, 30 k-points, bands at 14 k-points): 26 s on 16 vCPUs (Intel Xeon).", "Together these used 15 vCPU-minutes."]}}